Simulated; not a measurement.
{"formula": "Sc2Co", "space_group": "I4/mmm", "property": "Bader charges", "method": {"name": "r²SCAN, with Bader's analysis of the density", "program": "our DFT code", "known_error": "In our tests on over 100 crystals, our DFT code's and VASP's mean charges of an element differed by 0.01 e in the median, and by about 0.3 e at most, in perchlorates, where our DFT code's match a calculation with all the electrons."}, "notes": ["A Bader charge is not an oxidation state: in a salt it's usually smaller, and in an alloy it also counts how the atoms share the space.", "Our own script averages the atoms' charges, and gives any maximum of the density on a bond between two like atoms of a non-metal or metalloid to those atoms.", "Electrons between the atoms, as in an electride, count as an atom's unless the density has a maximum there.", "The remaining notes are on the crystal's structure and ground state.", "r²SCAN can give a metal moments that are too large, or that the real one lacks, and can choose the wrong order."], "structure": {"cell": {"a": 3.186, "c": 11.303}, "sites": [["Sc", "4e", 0, 0, 0.3661], ["Co", "2a", 0, 0, 0]], "relaxed_in": "r²SCAN", "starting_structure": "a calculated one from the Alexandria database"}, "values": {"mean_charges_e": {"Sc": 1.18, "Co": -2.36}, "mean_basin_volumes_Å3": {"Sc": 14.6, "Co": 28.3}}, "ground_state": {"method": "r²SCAN", "program": "our DFT code", "energy_above_hull_meV_per_atom": 0, "magnetic_order": "ferromagnetic"}, "run_times": {"this_property": ["Our DFT code, r²SCAN single point with Bader charges (3 atoms, 4,096 k-points, spin-polarised): 93 s on 4 vCPUs (Intel Xeon)."]}}